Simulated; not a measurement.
{"formula": "In2BP3O12", "space_group": "P6_3/m", "property": "relaxed structure and ground state", "method": {"name": "PBE0", "program": "dft", "in_general": "The crystal is relaxed with density functional theory in a plane-wave PAW code, using PBE0, a hybrid functional with a quarter of exact exchange, with spin. DFT starts from a learned potential's guess (PET-MAD or PET-OMat) where that lies near the starting structure, and from the starting structure too where the guess goes far. A few collinear magnetic orders are tried wherever a moment survives, and the relaxation keeps the starting symmetry unless such an order lowers it. All this is at 0 K, for perfectly ordered crystals, without zero-point energy, spin–orbit coupling, a Hubbard U or long-range dispersion forces. Here r²SCAN relaxes each crystal first and searches its magnetic orders. PBE0 then relaxes it again on a coarser k-mesh, and its energy is corrected to the usual mesh by the change that r²SCAN shows between the two. In HSE06, where we tested it, that leaves an error of about 2 meV per atom in an insulator, and up to 20 in a metal. Where both functionals give a crystal no moments and a gap of over 0.15 eV, and r²SCAN shows that the coarser mesh displaces its structure, that is corrected in the same way."}, "structure": {"cell": {"a": 8.253, "c": 7.816}, "sites": [["In", "4f", "1/3", "2/3", 0.0442], ["B", "2a", 0, 0, 0.25], ["P", "6h", 0.3508, 0.0409, 0.25], ["O", "6h", 0.0555, 0.1851, 0.25], ["O", "6h", 0.128, 0.5107, 0.25], ["O", "12i", 0.1521, 0.7295, 0.5875]], "relaxed_in": "PBE0", "starting_structure": "a measured one from the Crystallography Open Database", "before_relaxation": {"space_group": "P6_3/m", "cell": {"a": 8.17, "c": 7.737}, "sites": [["In", "4f", "1/3", "2/3", 0.0442], ["B", "2a", 0, 0, 0.25], ["P", "6h", 0.3506, 0.0417, 0.25], ["O", "6h", 0.0611, 0.188, 0.25], ["O", "6h", 0.1251, 0.5137, 0.25], ["O", "12i", 0.1539, 0.7338, 0.5866]]}}, "values": {"volume_Å3_per_atom": 12.81, "density_g_per_cm3": 3.78, "formation_energy_eV_per_atom": -2.23, "band_gap_eV": 6.84, "least_direct_gap_eV": 6.84, "magnetic_order": "none"}, "measured": ["Measured at an unlisted temperature: a = 8.170 Å and c = 7.737 Å (Zhang et al., Journal of Solid State Chemistry, 2010; COD 1563587). The relaxed volume is 3.1% larger. In the measured cell, the relaxed fractional coordinates put every atom within 0.05 Å of its measured place."], "notes_on_the_results": {"notes": ["Relaxed In₂BP₃O₁₂: space group P6_3/m, 36 atoms in the primitive cell, 12.81 Å³ per atom, 3.78 g/cm³", "Neighbours: In has 6 O (3 at 2.08 and 3 at 2.22 Å) [InO₆ octahedron, angles 73 to 98°]. B has 3 O at 1.36 Å. P has 4 O (2 at 1.50, 1 at 1.54 and 1 at 1.59 Å). O1 has 1 B at 1.36 Å and 1 P at 1.59 Å (B–O–P 137°). O2 has 1 P at 1.54 Å and 2 In at 2.22 Å. O3 has 1 P at 1.50 Å and 1 In at 2.08 Å (P–O–In 143°). The shortest In–In distance is 3.22 Å.", "Formation energy: −2.230 eV per atom, from tetragonal In (space group I4/mmm), α-rhombohedral B (space group R-3m), black P (space group Cmce; measured enthalpies usually start from red P or else from white P, which lies higher) and O₂ molecules.", "Magnetism: no moments.", "r²SCAN had relaxed the crystal to 12.63 Å³ per atom.", "Band gap (PBE0): 6.84 eV, direct, at Γ. On this structure r²SCAN's gap is 4.88 eV, and direct."]}, "run_times": {"this_calculation": ["The learned potential PET-MAD, first guess at the structure, which DFT may not use (36 atoms): 11 s on 4 vCPUs (AMD EPYC).", "r²SCAN single point, 2 runs (36 atoms): 5 s (2×2×2 k-mesh) and 20 s (3×3×3 k-mesh, spin-polarised) on 4 vCPUs (AMD EPYC).", "r²SCAN single point, 2 runs (36 atoms, 5×5×5 k-mesh): 8 to 11 s each on 16 vCPUs (AMD EPYC).", "r²SCAN relaxation (36 atoms, 3×3×3 k-mesh, 6 steps): 10 s on 16 vCPUs (AMD EPYC).", "PBE0 relaxation (36 atoms, 2×2×2 k-mesh, 7 steps): 34 s on 16 vCPUs (AMD EPYC).", "r²SCAN single point with band energies (36 atoms, 3×3×3 k-mesh, bands at 48 k-points): 10 s on 16 vCPUs (AMD EPYC).", "r²SCAN single point with band energies (36 atoms, 3×3×3 k-mesh, bands at 3 k-points): 7 s on 4 vCPUs (AMD EPYC).", "PBE0 single point (36 atoms, 3×3×3 k-mesh): 28 s on 16 vCPUs (AMD EPYC).", "Together these used 30 vCPU-minutes."]}}